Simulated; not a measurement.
{"formula": "Ag3Cl3F", "space_group": "Cmcm", "property": "orbital make-up of the electronic states", "method": {"name": "r²SCAN+rVV10, with Löwdin's projections of the states", "program": "our DFT code", "known_error": "In our tests on 61 crystals, our DFT code and VASP agreed within 0.05 eV on a centre and 1 point on a share nine times in ten, but another choice of orbitals often changes a share by 10 to 60% of itself, and typically moves a centre by 0.1 eV, or by 0.3 for an early metal's d and 0.7 for a metal's p."}, "notes": ["Our DFT code projects the states on free atoms' orbitals, made orthogonal by Löwdin's method, and our own script averages over energy, so counts and shares are approximate.", "A shell's centre is the mean energy of the middle 80% of its filled states, over all its element's atoms, and its marks are the means around their 10% and 90% points. Its count includes its share of the bonds, so a formally empty shell has one too.", "What a shell has below the lowest energy that is counted, as in the 2s bands of N, O and F, is left out, so its count can be short.", "Energies are from the Fermi level, and states are counted down to −12 eV. A shell may have gaps between its marks, so its centre is a mean and needn't be a level. Weight in a distant band can pull a mark far out, and the centre too.", "Densities of states are of both spins, and are converged to about 5%, except beside narrow peaks and in dips. Those at the Fermi level are averaged over about 0.1 eV, so beside a steep edge they take in its tail.", "The rest of the states lies in shells that aren't named, such as most elements' outer s, or in no orbital, as between the atoms. Most metals' empty p shells aren't projected on, so their neighbours' counts and shares take in part of that weight.", "The remaining notes are on the crystal's structure and ground state.", "Without a U, r²SCAN+rVV10 can turn an insulating oxide or halide with moments into a metal.", "r²SCAN+rVV10 can give a metal moments that are too large, or that the real one lacks, and can choose the wrong order."], "caution": "The crystal's structure or ground state is in some doubt; see the notes after the results.", "structure": {"cell": {"a": 9.433, "b": 11.666, "c": 5.214}, "sites": [["Ag", "4c", 0, 0.1344, 0.25], ["Ag", "8g", 0.2254, 0.3771, 0.25], ["Cl", "4c", 0, 0.8819, 0.25], ["Cl", "8g", 0.2274, 0.6238, 0.25], ["F", "4c", 0, 0.3407, 0.25]], "relaxed_in": "r²SCAN+rVV10", "starting_structure": "a calculated one from the Alexandria database"}, "values": {"filled_shells": {"Ag 4d": {"electrons_per_atom": 9.7, "centre_eV": -2.52, "lower_mark_eV": -4.5, "upper_mark_eV": -1.0}, "Cl 3p": {"electrons_per_atom": 5.5, "centre_eV": -3.32, "lower_mark_eV": -5.1, "upper_mark_eV": -0.8}, "F 2p": {"electrons_per_atom": 5.7, "centre_eV": -3.45, "lower_mark_eV": -5.3, "upper_mark_eV": -1.2}}, "states_at_the_fermi_level_per_eV_per_atom": 0.36, "mean_states_per_eV_per_atom_in_ranges_from_the_fermi_level": {"−1.5 to 0 eV": 0.81, "−0.3 to 0 eV": 0.52, "0 to 0.3 eV": 0.33, "0 to 1.5 eV": 0.095}, "shares_at_the_fermi_level_percent": {"Ag 4d": 49, "Cl 3p": 43, "F 2p": 7, "the rest": 2}, "states_at_the_fermi_level_per_eV_per_atom_of_its_element": {"Ag 4d": 0.41, "Cl 3p": 0.36, "F 2p": 0.16}}, "ground_state": {"method": "r²SCAN+rVV10", "program": "our DFT code", "energy_above_hull_meV_per_atom": 23, "magnetic_order": "ferromagnetic", "kind_of_order_is_decided_in_this_method": false}, "notes_on_the_results": {"notes": ["Within 1.5 eV of the Fermi level the density of states, per eV and atom and averaged over about 0.1 eV, is highest (1.12) at −0.70 eV. Within 1.5 eV of the Fermi level it is lowest (0.000) at the upper end of that range.", "The remaining notes are on the crystal's structure and ground state.", "The crystal's relaxation moved far from the starting structure.", "The crystal's strongest bonds, judged by their lengths, formed layers before its relaxation, and now form a three-dimensional network.", "The magnetic order is undecided, since a rougher run with opposed spins, which are slight within the atomic spheres, ended near or below parallel spins and wasn't followed up."]}, "run_times": {"this_property": ["Our DFT code, r²SCAN+rVV10 single point with density of states (14 atoms, 175 k-points, 1,053-point k-mesh for the density of states, spin-polarised): 2.0 min on 16 vCPUs (Intel Xeon)."]}}